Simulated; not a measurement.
{"material": "amorphous Si₆₃Al₃₇ oxide", "family": "silicate glasses and oxynitrides", "design": {"base": "Si", "second": "Al", "second_percent": 37, "third": null, "third_percent": 0, "fourth": null, "fourth_percent": 0, "nitrogen": 0}, "nominal_atomic_percent": {"Al": 13.14, "O": 64.48, "Si": 22.38}, "method": "One cell of this glass, which learned potentials quenched from the melt and DFT then relaxed. One cell's values scatter about the glass's. Springs kept the hot anions from pairing. So fast a quench leaves more disorder than a real glass has, and the composition may really crystallise or unmix. VASP then calculated the cells in r²SCAN+rVV10 at one k-point, without spin. A cell counts as relaxed if no force is over 0.15 eV/Å. A learned potential proposes how the ions follow a strain or a field, and directions in which it slides are pinned. That can leave one cell's modulus a fifth too high. The moduli are Voigt's averages, an upper bound. Neighbours are counted within 1.32 times the cation's usual distance to its three nearest anions, and their means are over the cations. The mean bond length averages each kind of bond's median. The formation energy is from the elements' crystals and molecules, whose runs had their own cutoff and k-meshes, with no correction. The electrons' responses are plain r²SCAN's. The spectrum is of independent electrons on a finer mesh, with the empty bands raised by HSE06's shift. Tauc's line is fitted where α is 30,000 to 200,000 per cm, and no gap is given where it ends well below the cells' lowest transitions. The index is at 633 nm, from ε∞ in a finite field, with that spectrum's dispersion.", "check_against_measurements": {"summary": "Against measurements on dense films and bulk glasses of oxides and oxynitrides, this method's mean error, and its root-mean-square error in a change, were: density 1% low and 5% (45 cases); Young's modulus 18% low and 21% (29 cases); index 1% high and 3% (34 cases); dielectric constant κ 3% low and 37% (76 cases); Tauc gap 13% low and 23% (31 cases, and 1 with no value). Over amorphous materials of all sorts, they were 1% high and 2% for 50 bond lengths, and 1% high and 13% for 53 coordination numbers. No formation energy or thermal conductivity was compared.", "properties": {"density": {"bar": "met", "least_change_taken_as_resolved": "12%"}, "Young's modulus": {"bar": "missed, with an error in a change of 21% (23% among films), against a bar of 11% and 64% for predicting no change", "least_change_taken_as_resolved": "26%"}, "refractive index": {"bar": "missed, with an error in a change of 4.1% among films, against a bar of 3.5% and 19% for predicting no change", "least_change_taken_as_resolved": "7%"}, "dielectric constant κ": {"bar": "missed, with an error in a change of 37% (45% among films), against a bar of 15% and 90% for predicting no change", "least_change_taken_as_resolved": "45%"}, "Tauc gap": {"bar": "missed, with an error in a change of 23%, against a bar of 9% and 39% for predicting no change", "least_change_taken_as_resolved": "26%"}, "mean bond length": {"bar": "missed, with an error in a change of 2.7% among films, against a bar of 2% and 22% for predicting no change", "least_change_taken_as_resolved": "4%"}, "mean coordination number": {"bar": "missed, with an error in a change of 13% (15% among films), against a bar of 10% and 69% for predicting no change", "least_change_taken_as_resolved": "17%"}}}, "atoms_in_the_cell": {"Al": 12, "O": 62, "Si": 22}, "density_g_per_cm3": 2.429, "youngs_modulus_gpa": 84.856, "mean_coordination": 4.176, "mean_bond_length_angstrom": 1.69, "formation_energy_ev_per_atom": -2.981, "static_dielectric_constant": 4.755, "refractive_index": 1.519, "tauc_gap_ev": 6.427, "bulk_modulus_gpa": 50.029, "shear_modulus_gpa": 34.854, "electronic_dielectric_constant": 2.279, "hse06_gap_between_levels_at_gamma_ev": 5.63, "failures": [], "structure_from_the_learned_potential": {"cubic_cell_side_angstrom": 11.013, "positions_angstrom": {"Al": [[3.326, 1.807, 6.52], [5.327, 6.568, 6.213], [5.229, 3.846, 7.338], [0.545, 3.474, 6.917], [7.571, 7.031, 3.848], [2.232, 3.553, 2.061], [0.738, 9.297, 1.723], [10.661, 4.226, 1.459], [5.445, 8.969, 5.288], [0.608, 0.81, 7.467], [4.671, 9.885, 7.806], [2.064, 10.737, 9.861]], "O": [[0.747, 4.108, 5.335], [5.817, 8.907, 9.557], [0.834, 10.756, 6.146], [8.244, 7.886, 2.446], [2.102, 1.899, 1.906], [1.067, 3.846, 0.407], [5.391, 3.639, 3.638], [1.49, 8.046, 2.62], [9.916, 5.642, 0.844], [10.379, 7.219, 6.996], [4.891, 9.202, 3.678], [10.4, 2.047, 6.868], [6.781, 3.469, 8.066], [2.858, 4.158, 3.717], [6.459, 5.115, 6.294], [4.484, 8.84, 0.912], [4.284, 2.468, 8.04], [10.039, 2.737, 1.95], [3.413, 10.818, 6.904], [7.998, 3.739, 3.182], [8.761, 9.168, 6.018], [6.593, 5.905, 3.002], [0.099, 4.763, 7.974], [4.294, 5.818, 5.005], [5.096, 2.366, 10.597], [6.158, 3.985, 1.265], [1.369, 6.402, 0.135], [8.959, 6.747, 4.851], [6.447, 7.568, 5.131], [0.974, 10.653, 2.836], [10.465, 8.236, 0.803], [5.244, 4.918, 10.041], [6.302, 10.401, 1.948], [6.228, 10.149, 6.387], [3.98, 7.121, 9.968], [9.25, 1.723, 4.322], [2.462, 9.129, 4.918], [1.654, 6.497, 4.637], [0.843, 4.662, 2.72], [4.209, 3.326, 5.882], [3.012, 1.147, 9.938], [4.663, 8.262, 6.792], [10.328, 6.781, 9.514], [3.424, 4.346, 0.829], [7.333, 0.001, 10.696], [8.25, 0.723, 6.54], [8.605, 5.485, 7.898], [8.045, 8.511, 10.783], [4.537, 5.575, 7.681], [7.947, 9.832, 8.396], [1.762, 2.237, 7.277], [5.293, 0.246, 8.793], [8.964, 10.215, 1.539], [7.795, 1.472, 2.016], [8.505, 3.465, 6.09], [10.94, 8.458, 4.734], [1.675, 10.358, 0.572], [3.688, 10.948, 2.169], [3.359, 9.506, 9.417], [2.864, 1.011, 4.944], [2.703, 4.951, 9.394], [0.657, 10.989, 8.944]], "Si": [[7.816, 10.207, 6.816], [1.412, 8.073, 4.229], [9.736, 7.887, 5.655], [2.141, 0.329, 1.96], [10.765, 6.722, 0.031], [6.571, 4.36, 2.784], [7.588, 0.077, 1.291], [4.13, 5.735, 9.215], [2.075, 4.959, 10.856], [2.318, 10.623, 5.581], [5.024, 3.836, 0.185], [7.684, 4.409, 7.123], [1.422, 4.98, 4.227], [9.059, 1.96, 5.918], [10.132, 6.033, 8.062], [4.387, 8.634, 10.334], [4.285, 4.305, 4.575], [8.812, 2.376, 2.897], [4.457, 1.488, 9.362], [4.824, 9.815, 2.218], [7.284, 9.629, 9.838], [8.808, 8.63, 1.2]]}}, "structure_relaxed_by_dft": {"cubic_cell_side_angstrom": 10.974, "positions_angstrom": {"Al": [[3.323, 1.798, 6.493], [5.299, 6.538, 6.188], [5.222, 3.829, 7.304], [0.549, 3.459, 6.913], [7.547, 7.016, 3.849], [2.209, 3.547, 2.041], [0.743, 9.262, 1.728], [10.6, 4.204, 1.451], [5.417, 8.936, 5.282], [0.602, 0.801, 7.451], [4.632, 9.837, 7.794], [2.043, 10.687, 9.833]], "O": [[0.741, 4.069, 5.323], [5.795, 8.86, 9.526], [0.82, 10.715, 6.123], [8.228, 7.885, 2.47], [2.101, 1.896, 1.886], [1.053, 3.838, 0.404], [5.38, 3.624, 3.603], [1.527, 8.008, 2.597], [9.861, 5.625, 0.841], [10.377, 7.224, 6.967], [4.871, 9.152, 3.674], [10.366, 2.036, 6.863], [6.772, 3.456, 8.043], [2.838, 4.135, 3.694], [6.434, 5.092, 6.266], [4.459, 8.786, 0.918], [4.285, 2.45, 8.007], [10.011, 2.696, 1.928], [3.398, 10.786, 6.88], [7.995, 3.751, 3.169], [8.731, 9.141, 5.974], [6.563, 5.907, 2.992], [0.101, 4.757, 7.957], [4.275, 5.8, 4.967], [5.078, 2.344, 10.577], [6.161, 4.002, 1.238], [1.364, 6.39, 0.14], [8.937, 6.702, 4.842], [6.429, 7.54, 5.138], [0.972, 10.613, 2.847], [10.431, 8.212, 0.821], [5.214, 4.882, 9.968], [6.288, 10.337, 1.933], [6.2, 10.118, 6.364], [3.946, 7.082, 9.934], [9.223, 1.714, 4.309], [2.463, 9.086, 4.911], [1.641, 6.466, 4.636], [0.816, 4.647, 2.712], [4.202, 3.308, 5.852], [2.996, 1.132, 9.892], [4.638, 8.228, 6.785], [10.292, 6.791, 9.482], [3.413, 4.345, 0.817], [7.306, 0.015, 10.65], [8.211, 0.73, 6.52], [8.574, 5.506, 7.865], [8.021, 8.486, 10.755], [4.502, 5.55, 7.627], [7.927, 9.78, 8.36], [1.763, 2.22, 7.265], [5.283, 0.226, 8.772], [8.943, 10.204, 1.537], [7.732, 1.482, 2.026], [8.494, 3.469, 6.068], [10.898, 8.433, 4.674], [1.673, 10.314, 0.578], [3.688, 10.914, 2.165], [3.342, 9.465, 9.381], [2.852, 1.01, 4.914], [2.67, 4.918, 9.337], [0.631, 10.935, 8.924]], "Si": [[7.787, 10.17, 6.787], [1.419, 8.036, 4.206], [9.714, 7.864, 5.623], [2.137, 0.329, 1.964], [10.72, 6.707, 0.04], [6.562, 4.362, 2.762], [7.558, 0.089, 1.286], [4.094, 5.708, 9.159], [2.063, 4.947, 10.809], [2.305, 10.585, 5.556], [5.014, 3.826, 0.178], [7.669, 4.408, 7.102], [1.406, 4.951, 4.215], [9.034, 1.959, 5.903], [10.107, 6.041, 8.034], [4.366, 8.588, 10.304], [4.269, 4.285, 4.542], [8.783, 2.367, 2.886], [4.448, 1.474, 9.332], [4.808, 9.766, 2.215], [7.258, 9.597, 9.803], [8.782, 8.616, 1.211]]}}, "run_times": ["melt and quench on the learned potential PET-MAD-S 1.6 (with VASP's single points, to correct its pressure), 5 runs (96 to 104 atoms): 5,794 to 7,646 s each on 4 vCPUs (AMD EPYC).", "r²SCAN+rVV10 relaxation in VASP, 6 runs (96 to 104 atoms): 206 to 444 s each on 16 vCPUs (AMD EPYC, Intel Xeon).", "r²SCAN response to a field in VASP, 4 runs (96 to 104 atoms): 847 to 1,836 s each on 16 vCPUs (AMD EPYC, Intel Xeon).", "r²SCAN+rVV10 force constants in VASP, 4 runs (96 to 104 atoms): 423 to 668 s each on 16 vCPUs (AMD EPYC, Intel Xeon).", "r²SCAN+rVV10 elastic constants in VASP, 6 runs (96 to 104 atoms): 647 to 1,533 s each on 16 vCPUs (AMD EPYC, Intel Xeon).", "HSE06 levels in VASP, 4 runs (96 to 104 atoms): 106 to 157 s each on 16 vCPUs (AMD EPYC, Intel Xeon).", "r²SCAN optical spectrum in VASP, 4 runs (96 to 104 atoms): 312 to 807 s each on 16 vCPUs (AMD EPYC, Intel Xeon).", "r²SCAN response to a field in VASP (again, by damped steps, as the Born charges had missed their sum rule), 2 runs (96 to 101 atoms): 926 to 1,454 s each on 16 vCPUs (AMD EPYC, Intel Xeon).", "melt and quench on the learned potential PET-MAD-S 1.6 (101 atoms): 3,654 s on 4 vCPUs (Intel Xeon)."]}